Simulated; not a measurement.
{"formula": "Fe2CoSi", "space_group": "Pmmm", "property": "Bader charges", "method": {"name": "r²SCAN, with Bader's analysis of the density", "program": "our DFT code", "known_error": "In our tests on over 100 crystals, our DFT code's and VASP's mean charges of an element differed by 0.01 e in the median, and by about 0.3 e at most, in perchlorates, where our DFT code's match a calculation with all the electrons."}, "notes": ["Sites are numbered by element in the order of the structure's list, and are given only where an element's atoms differ by 0.05 e or more.", "A Bader charge is not an oxidation state: in a salt it's usually smaller, and in an alloy it also counts how the atoms share the space.", "Our own script averages the atoms' charges, and gives any maximum of the density on a bond between two like atoms of a non-metal or metalloid to those atoms.", "Electrons between the atoms, as in an electride, count as an atom's unless the density has a maximum there.", "The remaining notes are on the crystal's structure and ground state.", "r²SCAN puts the magnetic metals Cr, Fe and Co too low in energy beside many of their compounds, so one that has been made can seem unstable, most of all where that element is among its competing phases.", "r²SCAN can give a metal moments that are too large, or that the real one lacks, and can choose the wrong order."], "caution": "The crystal's structure or ground state is in some doubt; see the notes after the results.", "structure": {"cell": {"a": 2.839, "b": 3.918, "c": 3.946}, "sites": [["Fe", "1a", 0, 0, 0], ["Fe", "1f", 0.5, 0.5, 0], ["Co", "1d", 0.5, 0, 0.5], ["Si", "1g", 0, 0.5, 0.5]], "relaxed_in": "r²SCAN", "starting_structure": "a calculated one from the Alexandria database"}, "values": {"mean_charges_e": {"Fe": 0.13, "Co": -0.33, "Si": 0.07}, "charges_of_unlike_sites_e": {"Fe1": 0.32, "Fe2": -0.06}, "mean_basin_volumes_Å3": {"Fe": 10.4, "Co": 11.2, "Si": 11.8}}, "ground_state": {"method": "r²SCAN", "program": "our DFT code", "energy_above_hull_meV_per_atom": 76, "magnetic_order": "ferromagnetic"}, "notes_on_the_results": {"notes": ["The remaining notes are on the crystal's structure and ground state.", "Another structure of this formula, one from the Materials Project in space group F-43m, lies 63 meV per atom below the crystal."]}, "run_times": {"this_property": ["Our DFT code, r²SCAN single point with Bader charges (4 atoms, 4,608 k-points, spin-polarised): 35 s on 16 vCPUs (AMD EPYC)."]}}